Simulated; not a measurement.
{"material": "amorphous Nb₀.₈Ti₀.₂O₂.₀₆N₀.₂₃ on 4H-SiC", "family": "amorphous insulators on GaN and silicon carbide", "design": {"channel": "4H-SiC", "host": "Nb", "guest": "Ti", "share": 0.2, "nitrogen": 0.1}, "what": "one periodic stack of amorphous Nb₀.₈Ti₀.₂O₂.₀₆N₀.₂₃ and 4H-SiC(0001), with two interfaces", "formula": "Nb24Ti6C120H24N8O72Si120", "method": "Quenched from the melt with the learned potential PET-MAD, and partly relaxed in r²SCAN with the channel's inner planes held. The barriers use this stack's line-up, HSE06 edges for the channel, and dielectric-dependent PBE0 edges for the vibrating glass. The channel is two mirrored halves, whose backs are capped with hydrogen and face each other across a gap.", "check_against_measurements": {"summary": "Barriers for holes were compared with 18 photoemission values from three groups, mostly of simple oxides on GaN. A change of insulator within one group's values was 0.63 eV off, against 1.03 eV for predicting no change, but among the metal oxides alone it was hardly better than predicting no change. Barriers for electrons failed the same check (1.6 eV off, no better than no change), and oxynitrides, the interface's own dipole and the other properties are unchecked.", "properties": {"barrier for holes": {"bar": "missed, with an error in a change of 0.63 eV, where 0.5 was allowed and predicting no change gives 1.03", "least_change_taken_as_resolved": "0.65 eV"}}, "failed": {"barrier for electrons": "an error in a change of 1.63 eV, against a bar of 0.50 and 1.60 for predicting no change"}}, "known_limit": "Against 12 measured cases on GaN and SiC, ten of this method's conduction edges were within about 0.8 eV, as often high as low. MgO's was about 3 eV too low, and that of an oxide of Al and Ti 1.5 eV too high. So a change in the barrier for electrons between insulators was no better than predicting none.", "caveats": ["By our own rule, a cell is partly crystallised if its cations' strongest Bragg peak is over half a perfect crystal's. Glassy ones have 0.15 to 0.4 of it, and some lie between.", "The hybrid's gaps of these glasses can miss those of real films by about 2 eV either way. Silica's is 9.9 eV against a measured 8.9 (Afanas'ev and Stesmans, 2000), and MgO's barriers on GaN are 2.3 eV for holes and 0.1 for electrons, against a measured 1.2 and 2.8 (Supardan and colleagues, 2019)."], "quench_ps": 14.4, "partly_crystallised": false, "strongest_bragg_peak_of_the_cations": 0.331, "barriers_ev": {"electrons": -0.483, "holes": 1.735}, "r2scan_gap_at_one_k_point_ev": 1.693, "largest_force_left_ev_angstrom": 0.173, "structure_from_learned_potential": {"lattice_angstrom": [[9.228, 5.328, 0.0], [-9.228, 5.328, 0.0], [0.0, 0.0, 47.342]], "sites_fractional": [["Si", 0.998, 0.5004, 0.5784], ["Si", 0.1676, 0.8319, 0.5807], ["Si", 0.0021, 0.0057, 0.5789], ["Si", 0.1655, 0.3372, 0.5759], ["Si", 0.3318, 0.6669, 0.5765], ["Si", 0.3327, 0.1713, 0.5797], ["Si", 0.5024, 0.507, 0.5813], ["Si", 0.6667, 0.8315, 0.5797], ["Si", 0.5008, 0.9975, 0.5793], ["Si", 0.6646, 0.3309, 0.5799], ["Si", 0.8344, 0.6658, 0.5804], ["Si", 0.8322, 0.167, 0.5788], ["C", 0.1641, 0.6673, 0.5649], ["C", 0.3331, 0.0019, 0.5675], ["C", 0.1679, 0.1693, 0.5647], ["C", 0.3354, 0.5016, 0.5652], ["C", 0.5015, 0.8335, 0.5651], ["C", 0.4997, 0.3367, 0.5674], ["C", 0.6694, 0.6672, 0.5663], ["C", 0.8332, 0.9998, 0.5662], ["C", 0.6646, 0.1656, 0.5653], ["C", 0.8306, 0.499, 0.566], ["C", 0.0016, 0.8354, 0.5676], ["C", 0.9976, 0.3345, 0.565], ["Si", 0.1658, 0.667, 0.5255], ["Si", 0.3332, 0.0004, 0.5264], ["Si", 0.1671, 0.1668, 0.5253], ["Si", 0.3344, 0.5003, 0.5254], ["Si", 0.5009, 0.8339, 0.5256], ["Si", 0.5, 0.3342, 0.5265], ["Si", 0.6672, 0.6664, 0.5263], ["Si", 0.833, 0.9996, 0.526], ["Si", 0.666, 0.1663, 0.5258], ["Si", 0.8323, 0.4997, 0.526], ["Si", 0.0002, 0.8334, 0.5265], ["Si", 0.9991, 0.3335, 0.5253], ["C", 0.1667, 0.5, 0.5125], ["C", 0.3333, 0.8333, 0.5125], ["C", 0.1667, 1.0, 0.5125], ["C", 0.3333, 0.3333, 0.5125], ["C", 0.5, 0.6667, 0.5125], ["C", 0.5, 0.1667, 0.5125], ["C", 0.6667, 0.5, 0.5125], ["C", 0.8333, 0.8333, 0.5125], ["C", 0.6667, 1.0, 0.5125], ["C", 0.8333, 0.3333, 0.5125], ["C", 0.0, 0.6667, 0.5125], ["C", 0.0, 0.1667, 0.5125], ["Si", 0.1667, 0.5, 0.4725], ["Si", 0.3333, 0.8333, 0.4725], ["Si", 0.1667, 1.0, 0.4725], ["Si", 0.3333, 0.3333, 0.4725], ["Si", 0.5, 0.6667, 0.4725], ["Si", 0.5, 0.1667, 0.4725], ["Si", 0.6667, 0.5, 0.4725], ["Si", 0.8333, 0.8333, 0.4725], ["Si", 0.6667, 1.0, 0.4725], ["Si", 0.8333, 0.3333, 0.4725], ["Si", 0.0, 0.6667, 0.4725], ["Si", 0.0, 0.1667, 0.4725], ["C", 0.1667, 0.6667, 0.4592], ["C", 0.3333, 0.0, 0.4592], ["C", 0.1667, 0.1667, 0.4592], ["C", 0.3333, 0.5, 0.4592], ["C", 0.5, 0.8333, 0.4592], ["C", 0.5, 0.3333, 0.4592], ["C", 0.6667, 0.6667, 0.4592], ["C", 0.8333, 0.0, 0.4592], ["C", 0.6667, 0.1667, 0.4592], ["C", 0.8333, 0.5, 0.4592], ["C", 0.0, 0.8333, 0.4592], ["C", 0.0, 0.3333, 0.4592], ["Si", 0.1667, 0.6667, 0.4193], ["Si", 0.3333, 0.0, 0.4193], ["Si", 0.1667, 0.1667, 0.4193], ["Si", 0.3333, 0.5, 0.4193], ["Si", 0.5, 0.8333, 0.4193], ["Si", 0.5, 0.3333, 0.4193], ["Si", 0.6667, 0.6667, 0.4193], ["Si", 0.8333, 0.0, 0.4193], ["Si", 0.6667, 0.1667, 0.4193], ["Si", 0.8333, 0.5, 0.4193], ["Si", 0.0, 0.8333, 0.4193], ["Si", 0.0, 0.3333, 0.4193], ["C", 1.0, 0.5, 0.4061], ["C", 0.1667, 0.8333, 0.4061], ["C", 0.0, 0.0, 0.4061], ["C", 0.1667, 0.3333, 0.4061], ["C", 0.3333, 0.6667, 0.4061], ["C", 0.3333, 0.1667, 0.4061], ["C", 0.5, 0.5, 0.4061], ["C", 0.6667, 0.8333, 0.4061], ["C", 0.5, 1.0, 0.4061], ["C", 0.6667, 0.3333, 0.4061], ["C", 0.8333, 0.6667, 0.4061], ["C", 0.8333, 0.1667, 0.4061], ["Si", 1.0, 0.5, 0.3661], ["Si", 0.1667, 0.8333, 0.3661], ["Si", 0.0, 0.0, 0.3661], ["Si", 0.1667, 0.3333, 0.3661], ["Si", 0.3333, 0.6667, 0.3661], ["Si", 0.3333, 0.1667, 0.3661], ["Si", 0.5, 0.5, 0.3661], ["Si", 0.6667, 0.8333, 0.3661], ["Si", 0.5, 1.0, 0.3661], ["Si", 0.6667, 0.3333, 0.3661], ["Si", 0.8333, 0.6667, 0.3661], ["Si", 0.8333, 0.1667, 0.3661], ["C", 0.1667, 0.6667, 0.3528], ["C", 0.3333, 0.0, 0.3528], ["C", 0.1667, 0.1667, 0.3528], ["C", 0.3333, 0.5, 0.3528], ["C", 0.5, 0.8333, 0.3528], ["C", 0.5, 0.3333, 0.3528], ["C", 0.6667, 0.6667, 0.3528], ["C", 0.8333, 0.0, 0.3528], ["C", 0.6667, 0.1667, 0.3528], ["C", 0.8333, 0.5, 0.3528], ["C", 0.0, 0.8333, 0.3528], ["C", 0.0, 0.3333, 0.3528], ["H", 0.1667, 0.6667, 0.3302], ["H", 0.3333, 0.0, 0.3302], ["H", 0.1667, 0.1667, 0.3302], ["H", 0.3333, 0.5, 0.3302], ["H", 0.5, 0.8333, 0.3302], ["H", 0.5, 0.3333, 0.3302], ["H", 0.6667, 0.6667, 0.3302], ["H", 0.8333, 0.0, 0.3302], ["H", 0.6667, 0.1667, 0.3302], ["H", 0.8333, 0.5, 0.3302], ["H", 0.0, 0.8333, 0.3302], ["H", 0.0, 0.3333, 0.3302], ["Si", 0.9998, 0.4994, 0.0007], ["Si", 0.1683, 0.8392, 0.9998], ["Si", 0.9988, 0.9999, 1.0], ["Si", 0.1673, 0.3371, 0.0002], ["Si", 0.336, 0.6688, 0.0002], ["Si", 0.3382, 0.17, 0.9991], ["Si", 0.4971, 0.5008, 0.0], ["Si", 0.6695, 0.8387, 0.0002], ["Si", 0.5, 0.0012, 0.9997], ["Si", 0.6688, 0.3394, 1.0], ["Si", 0.8379, 0.6693, 0.0002], ["Si", 0.8354, 0.1678, 0.0002], ["C", 0.1675, 0.6697, 0.0122], ["C", 0.3341, 0.0029, 0.0135], ["C", 0.1683, 0.1682, 0.0118], ["C", 0.3326, 0.5017, 0.0142], ["C", 0.5017, 0.8353, 0.0134], ["C", 0.5016, 0.3357, 0.0134], ["C", 0.6686, 0.6689, 0.0122], ["C", 0.8356, 0.0029, 0.0141], ["C", 0.6687, 0.1705, 0.0124], ["C", 0.8352, 0.5025, 0.0139], ["C", 0.0012, 0.8359, 0.0137], ["C", 0.0005, 0.3342, 0.0139], ["Si", 0.1669, 0.6674, 0.0528], ["Si", 0.3334, 0.0006, 0.053], ["Si", 0.1671, 0.1668, 0.0526], ["Si", 0.3331, 0.5002, 0.0534], ["Si", 0.5003, 0.8336, 0.0531], ["Si", 0.5001, 0.3334, 0.0531], ["Si", 0.667, 0.667, 0.0527], ["Si", 0.8338, 0.0005, 0.0534], ["Si", 0.667, 0.1674, 0.0527], ["Si", 0.8334, 0.5003, 0.0534], ["Si", 0.0002, 0.8338, 0.0533], ["Si", 0.0, 0.3334, 0.0534], ["C", 0.1667, 0.5, 0.0664], ["C", 0.3333, 0.8333, 0.0664], ["C", 0.1667, 1.0, 0.0664], ["C", 0.3333, 0.3333, 0.0664], ["C", 0.5, 0.6667, 0.0664], ["C", 0.5, 0.1667, 0.0664], ["C", 0.6667, 0.5, 0.0664], ["C", 0.8333, 0.8333, 0.0664], ["C", 0.6667, 1.0, 0.0664], ["C", 0.8333, 0.3333, 0.0664], ["C", 0.0, 0.6667, 0.0664], ["C", 0.0, 0.1667, 0.0664], ["Si", 0.1667, 0.5, 0.1064], ["Si", 0.3333, 0.8333, 0.1064], ["Si", 0.1667, 1.0, 0.1064], ["Si", 0.3333, 0.3333, 0.1064], ["Si", 0.5, 0.6667, 0.1064], ["Si", 0.5, 0.1667, 0.1064], ["Si", 0.6667, 0.5, 0.1064], ["Si", 0.8333, 0.8333, 0.1064], ["Si", 0.6667, 1.0, 0.1064], ["Si", 0.8333, 0.3333, 0.1064], ["Si", 0.0, 0.6667, 0.1064], ["Si", 0.0, 0.1667, 0.1064], ["C", 0.1667, 0.6667, 0.1197], ["C", 0.3333, 0.0, 0.1197], ["C", 0.1667, 0.1667, 0.1197], ["C", 0.3333, 0.5, 0.1197], ["C", 0.5, 0.8333, 0.1197], ["C", 0.5, 0.3333, 0.1197], ["C", 0.6667, 0.6667, 0.1197], ["C", 0.8333, 0.0, 0.1197], ["C", 0.6667, 0.1667, 0.1197], ["C", 0.8333, 0.5, 0.1197], ["C", 0.0, 0.8333, 0.1197], ["C", 0.0, 0.3333, 0.1197], ["Si", 0.1667, 0.6667, 0.1596], ["Si", 0.3333, 0.0, 0.1596], ["Si", 0.1667, 0.1667, 0.1596], ["Si", 0.3333, 0.5, 0.1596], ["Si", 0.5, 0.8333, 0.1596], ["Si", 0.5, 0.3333, 0.1596], ["Si", 0.6667, 0.6667, 0.1596], ["Si", 0.8333, 0.0, 0.1596], ["Si", 0.6667, 0.1667, 0.1596], ["Si", 0.8333, 0.5, 0.1596], ["Si", 0.0, 0.8333, 0.1596], ["Si", 0.0, 0.3333, 0.1596], ["C", 1.0, 0.5, 0.1727], ["C", 0.1667, 0.8333, 0.1727], ["C", 0.0, 0.0, 0.1727], ["C", 0.1667, 0.3333, 0.1727], ["C", 0.3333, 0.6667, 0.1727], ["C", 0.3333, 0.1667, 0.1727], ["C", 0.5, 0.5, 0.1727], ["C", 0.6667, 0.8333, 0.1727], ["C", 0.5, 1.0, 0.1727], ["C", 0.6667, 0.3333, 0.1727], ["C", 0.8333, 0.6667, 0.1727], ["C", 0.8333, 0.1667, 0.1727], ["Si", 1.0, 0.5, 0.2127], ["Si", 0.1667, 0.8333, 0.2127], ["Si", 0.0, 0.0, 0.2127], ["Si", 0.1667, 0.3333, 0.2127], ["Si", 0.3333, 0.6667, 0.2127], ["Si", 0.3333, 0.1667, 0.2127], ["Si", 0.5, 0.5, 0.2127], ["Si", 0.6667, 0.8333, 0.2127], ["Si", 0.5, 1.0, 0.2127], ["Si", 0.6667, 0.3333, 0.2127], ["Si", 0.8333, 0.6667, 0.2127], ["Si", 0.8333, 0.1667, 0.2127], ["C", 0.1667, 0.6667, 0.2261], ["C", 0.3333, 0.0, 0.2261], ["C", 0.1667, 0.1667, 0.2261], ["C", 0.3333, 0.5, 0.2261], ["C", 0.5, 0.8333, 0.2261], ["C", 0.5, 0.3333, 0.2261], ["C", 0.6667, 0.6667, 0.2261], ["C", 0.8333, 0.0, 0.2261], ["C", 0.6667, 0.1667, 0.2261], ["C", 0.8333, 0.5, 0.2261], ["C", 0.0, 0.8333, 0.2261], ["C", 0.0, 0.3333, 0.2261], ["H", 0.1667, 0.6667, 0.2487], ["H", 0.3333, 0.0, 0.2487], ["H", 0.1667, 0.1667, 0.2487], ["H", 0.3333, 0.5, 0.2487], ["H", 0.5, 0.8333, 0.2487], ["H", 0.5, 0.3333, 0.2487], ["H", 0.6667, 0.6667, 0.2487], ["H", 0.8333, 0.0, 0.2487], ["H", 0.6667, 0.1667, 0.2487], ["H", 0.8333, 0.5, 0.2487], ["H", 0.0, 0.8333, 0.2487], ["H", 0.0, 0.3333, 0.2487], ["Nb", 0.856, 0.4174, 0.8726], ["O", 0.8479, 0.6598, 0.6153], ["O", 0.7771, 0.392, 0.714], ["O", 0.1764, 0.8195, 0.6158], ["O", 0.6683, 0.9982, 0.9146], ["Nb", 0.3825, 0.0292, 0.7053], ["Nb", 0.4431, 0.753, 0.7337], ["N", 0.9773, 0.48, 0.9643], ["O", 0.3443, 0.7083, 0.8686], ["O", 0.8382, 0.7607, 0.8606], ["O", 0.3615, 0.3762, 0.9166], ["O", 0.9129, 0.3719, 0.7677], ["Ti", 0.5239, 0.8915, 0.8887], ["O", 0.0486, 0.5435, 0.8698], ["O", 0.7126, 0.1107, 0.6704], ["O", 0.5394, 0.8094, 0.8176], ["Ti", 0.757, 0.9959, 0.6936], ["O", 0.3643, 0.6831, 0.7701], ["O", 0.2568, 0.1394, 0.8366], ["O", 0.3402, 0.8527, 0.7254], ["O", 0.5269, 0.5421, 0.8672], ["O", 0.7385, 0.8514, 0.6678], ["O", 0.6557, 0.3113, 0.6143], ["O", 0.3416, 0.6606, 0.966], ["O", 0.674, 0.5273, 0.9211], ["Nb", 0.5915, 0.6841, 0.6468], ["O", 0.445, 0.4553, 0.7708], ["O", 0.861, 0.3681, 0.9135], ["O", 0.1587, 0.3469, 0.9657], ["O", 0.1964, 0.0035, 0.7089], ["O", 0.6014, 0.9192, 0.7143], ["Nb", 0.3718, 0.5464, 0.9377], ["Ti", 0.5421, 0.9855, 0.8211], ["Nb", 0.9512, 0.6047, 0.6425], ["O", 0.9783, 0.7604, 0.6703], ["Nb", 0.6869, 0.6598, 0.8894], ["O", 0.8098, 0.4579, 0.6617], ["Ti", 0.0282, 0.3414, 0.938], ["O", 0.9972, 0.681, 0.9175], ["O", 0.1719, 0.9841, 0.9182], ["Nb", 0.7868, 0.3395, 0.799], ["N", 0.4974, 0.985, 0.6167], ["Nb", 0.4829, 0.2981, 0.7587], ["O", 0.3619, 0.587, 0.712], ["O", 0.3543, 0.1764, 0.9642], ["Nb", 0.0172, 0.8558, 0.9366], ["O", 0.863, 0.6712, 0.9656], ["O", 0.8748, 0.1733, 0.7166], ["Nb", 0.0154, 0.9286, 0.6892], ["Nb", 0.6739, 0.1577, 0.6343], ["Nb", 0.5091, 0.6366, 0.7843], ["N", 0.4868, 0.0016, 0.9644], ["Nb", 0.8644, 0.7143, 0.8233], ["O", 0.8405, 0.8462, 0.9185], ["Nb", 0.1685, 0.202, 0.6339], ["O", 0.4797, 0.1382, 0.7379], ["N", 0.6334, 0.35, 0.7846], ["O", 0.8489, 0.1647, 0.9656], ["O", 0.6302, 0.8091, 0.872], ["Nb", 0.8521, 0.5035, 0.9405], ["O", 0.5446, 0.4071, 0.7238], ["Nb", 0.342, 0.8157, 0.6373], ["O", 0.9904, 0.5058, 0.6128], ["Nb", 0.4591, 0.6577, 0.8476], ["O", 0.3157, 0.1839, 0.6155], ["Ti", 0.6286, 0.4036, 0.6905], ["O", 0.1644, 0.8587, 0.9653], ["O", 0.6873, 0.865, 0.9662], ["N", 0.4749, 0.4886, 0.9647], ["O", 0.1527, 0.8294, 0.8602], ["O", 0.8775, 0.5492, 0.816], ["O", 0.5253, 0.6774, 0.916], ["O", 0.5516, 0.0107, 0.8598], ["N", 0.8214, 0.1648, 0.6148], ["O", 0.6616, 0.8167, 0.6139], ["O", 0.9839, 0.9825, 0.965], ["N", 0.4261, 0.6957, 0.6598], ["O", 0.8032, 0.3005, 0.8413], ["O", 0.0238, 0.0385, 0.6134], ["O", 0.5082, 0.5289, 0.6154], ["O", 0.9696, 0.1669, 0.9204], ["O", 0.3014, 0.1563, 0.777], ["O", 0.371, 0.9658, 0.8108], ["Nb", 0.3774, 0.0182, 0.9367], ["O", 0.3265, 0.6731, 0.6104], ["O", 0.6767, 0.3695, 0.9651], ["Nb", 0.9151, 0.3537, 0.7263], ["O", 0.8874, 0.9291, 0.7134], ["O", 0.5023, 0.2135, 0.6829], ["O", 0.1761, 0.4855, 0.92], ["O", 0.608, 0.7472, 0.7527], ["Nb", 0.4933, 0.3455, 0.9355], ["Nb", 0.2312, 0.0291, 0.8087], ["O", 0.3721, 0.5333, 0.8187], ["O", 0.1509, 0.6336, 0.6587], ["O", 0.3689, 0.9301, 0.6703], ["Nb", 0.8089, 0.0, 0.9371], ["O", 0.7552, 0.51, 0.8738], ["O", 0.6912, 0.6751, 0.8067], ["O", 0.6055, 0.5437, 0.6703], ["O", 0.3511, 0.8615, 0.9088], ["N", 0.503, 0.191, 0.9179], ["O", 0.1566, 0.3364, 0.6108], ["Nb", 0.2446, 0.5384, 0.6776], ["O", 0.6845, 0.1282, 0.8006], ["Ti", 0.1765, 0.7332, 0.8841], ["O", 0.069, 0.0905, 0.667], ["O", 0.0224, 0.8758, 0.8067], ["O", 0.2239, 0.3698, 0.6631], ["O", 0.085, 0.4754, 0.707]]}, "structure_after_r2scan": {"lattice_angstrom": [[9.228, 5.328, 0.0], [-9.228, 5.328, 0.0], [0.0, 0.0, 47.342]], "sites_fractional": [["Si", 0.9996, 0.4986, 0.577], ["Si", 0.1698, 0.8313, 0.5801], ["Si", 0.0012, 0.0026, 0.5785], ["Si", 0.1648, 0.3333, 0.5763], ["Si", 0.3325, 0.6651, 0.5766], ["Si", 0.3322, 0.1685, 0.5791], ["Si", 0.5021, 0.5026, 0.5803], ["Si", 0.6671, 0.8281, 0.5802], ["Si", 0.5024, 0.9978, 0.5794], ["Si", 0.662, 0.3271, 0.5788], ["Si", 0.835, 0.6603, 0.5809], ["Si", 0.8325, 0.1667, 0.5784], ["C", 0.166, 0.6665, 0.5646], ["C", 0.3343, 0.0007, 0.5671], ["C", 0.1671, 0.1665, 0.5645], ["C", 0.3346, 0.4991, 0.5654], ["C", 0.5025, 0.8321, 0.5655], ["C", 0.4983, 0.334, 0.5665], ["C", 0.6704, 0.6647, 0.5665], ["C", 0.8322, 0.9978, 0.5664], ["C", 0.665, 0.1637, 0.5648], ["C", 0.8305, 0.4957, 0.5656], ["C", 0.0012, 0.832, 0.5679], ["C", 0.9989, 0.3323, 0.5646], ["Si", 0.1664, 0.6671, 0.5253], ["Si", 0.3336, 0.0002, 0.5263], ["Si", 0.167, 0.1665, 0.5252], ["Si", 0.3341, 0.4998, 0.5255], ["Si", 0.5012, 0.8338, 0.5258], ["Si", 0.4995, 0.3337, 0.5261], ["Si", 0.6676, 0.6661, 0.5263], ["Si", 0.8326, 0.9992, 0.5261], ["Si", 0.6661, 0.1657, 0.5255], ["Si", 0.8321, 0.4992, 0.5258], ["Si", 0.0, 0.8327, 0.5266], ["Si", 0.9993, 0.3329, 0.5251], ["C", 0.1667, 0.5, 0.5125], ["C", 0.3333, 0.8333, 0.5125], ["C", 0.1667, 1.0, 0.5125], ["C", 0.3333, 0.3333, 0.5125], ["C", 0.5, 0.6667, 0.5125], ["C", 0.5, 0.1667, 0.5125], ["C", 0.6667, 0.5, 0.5125], ["C", 0.8333, 0.8333, 0.5125], ["C", 0.6667, 1.0, 0.5125], ["C", 0.8333, 0.3333, 0.5125], ["C", 0.0, 0.6667, 0.5125], ["C", 0.0, 0.1667, 0.5125], ["Si", 0.1667, 0.5, 0.4725], ["Si", 0.3333, 0.8333, 0.4725], ["Si", 0.1667, 1.0, 0.4725], ["Si", 0.3333, 0.3333, 0.4725], ["Si", 0.5, 0.6667, 0.4725], ["Si", 0.5, 0.1667, 0.4725], ["Si", 0.6667, 0.5, 0.4725], ["Si", 0.8333, 0.8333, 0.4725], ["Si", 0.6667, 1.0, 0.4725], ["Si", 0.8333, 0.3333, 0.4725], ["Si", 0.0, 0.6667, 0.4725], ["Si", 0.0, 0.1667, 0.4725], ["C", 0.1667, 0.6667, 0.4592], ["C", 0.3333, 0.0, 0.4592], ["C", 0.1667, 0.1667, 0.4592], ["C", 0.3333, 0.5, 0.4592], ["C", 0.5, 0.8333, 0.4592], ["C", 0.5, 0.3333, 0.4592], ["C", 0.6667, 0.6667, 0.4592], ["C", 0.8333, 0.0, 0.4592], ["C", 0.6667, 0.1667, 0.4592], ["C", 0.8333, 0.5, 0.4592], ["C", 0.0, 0.8333, 0.4592], ["C", 0.0, 0.3333, 0.4592], ["Si", 0.1667, 0.6667, 0.4193], ["Si", 0.3333, 0.0, 0.4193], ["Si", 0.1667, 0.1667, 0.4193], ["Si", 0.3333, 0.5, 0.4193], ["Si", 0.5, 0.8333, 0.4193], ["Si", 0.5, 0.3333, 0.4193], ["Si", 0.6667, 0.6667, 0.4193], ["Si", 0.8333, 0.0, 0.4193], ["Si", 0.6667, 0.1667, 0.4193], ["Si", 0.8333, 0.5, 0.4193], ["Si", 0.0, 0.8333, 0.4193], ["Si", 0.0, 0.3333, 0.4193], ["C", 1.0, 0.5, 0.4061], ["C", 0.1667, 0.8333, 0.4061], ["C", 0.0, 0.0, 0.4061], ["C", 0.1667, 0.3333, 0.4061], ["C", 0.3333, 0.6667, 0.4061], ["C", 0.3333, 0.1667, 0.4061], ["C", 0.5, 0.5, 0.4061], ["C", 0.6667, 0.8333, 0.4061], ["C", 0.5, 1.0, 0.4061], ["C", 0.6667, 0.3333, 0.4061], ["C", 0.8333, 0.6667, 0.4061], ["C", 0.8333, 0.1667, 0.4061], ["Si", 1.0, 0.5, 0.3661], ["Si", 0.1667, 0.8333, 0.3661], ["Si", 0.0, 0.0, 0.3661], ["Si", 0.1667, 0.3333, 0.3661], ["Si", 0.3333, 0.6667, 0.3661], ["Si", 0.3333, 0.1667, 0.3661], ["Si", 0.5, 0.5, 0.3661], ["Si", 0.6667, 0.8333, 0.3661], ["Si", 0.5, 1.0, 0.3661], ["Si", 0.6667, 0.3333, 0.3661], ["Si", 0.8333, 0.6667, 0.3661], ["Si", 0.8333, 0.1667, 0.3661], ["C", 0.1667, 0.6667, 0.3528], ["C", 0.3333, 0.0, 0.3528], ["C", 0.1667, 0.1667, 0.3528], ["C", 0.3333, 0.5, 0.3528], ["C", 0.5, 0.8333, 0.3528], ["C", 0.5, 0.3333, 0.3528], ["C", 0.6667, 0.6667, 0.3528], ["C", 0.8333, 0.0, 0.3528], ["C", 0.6667, 0.1667, 0.3528], ["C", 0.8333, 0.5, 0.3528], ["C", 0.0, 0.8333, 0.3528], ["C", 0.0, 0.3333, 0.3528], ["H", 0.1667, 0.6667, 0.3302], ["H", 0.3333, 0.0, 0.3302], ["H", 0.1667, 0.1667, 0.3302], ["H", 0.3333, 0.5, 0.3302], ["H", 0.5, 0.8333, 0.3302], ["H", 0.5, 0.3333, 0.3302], ["H", 0.6667, 0.6667, 0.3302], ["H", 0.8333, 0.0, 0.3302], ["H", 0.6667, 0.1667, 0.3302], ["H", 0.8333, 0.5, 0.3302], ["H", 0.0, 0.8333, 0.3302], ["H", 0.0, 0.3333, 0.3302], ["Si", 0.9977, 0.4973, 0.0009], ["Si", 0.1664, 0.8363, 0.0002], ["Si", 0.9971, 0.9976, 0.0], ["Si", 0.1662, 0.3364, 0.0003], ["Si", 0.3329, 0.667, 0.0008], ["Si", 0.3354, 0.168, 0.9989], ["Si", 0.4957, 0.5004, 0.9995], ["Si", 0.6677, 0.8367, 0.0003], ["Si", 0.4982, 0.9992, 0.9988], ["Si", 0.666, 0.3371, 0.0002], ["Si", 0.8358, 0.6668, 0.0006], ["Si", 0.8345, 0.1662, 0.0004], ["C", 0.1653, 0.6679, 0.0126], ["C", 0.333, 0.0016, 0.0131], ["C", 0.1665, 0.1669, 0.0115], ["C", 0.3316, 0.5006, 0.0142], ["C", 0.5001, 0.8342, 0.0131], ["C", 0.4989, 0.3342, 0.013], ["C", 0.6671, 0.6674, 0.0121], ["C", 0.8342, 0.0009, 0.014], ["C", 0.6671, 0.1685, 0.0119], ["C", 0.8327, 0.5001, 0.0141], ["C", 0.9999, 0.8342, 0.0137], ["C", 0.9993, 0.3326, 0.0139], ["Si", 0.1663, 0.6669, 0.053], ["Si", 0.3334, 0.0005, 0.0529], ["Si", 0.1667, 0.1665, 0.0526], ["Si", 0.333, 0.4999, 0.0534], ["Si", 0.5, 0.8336, 0.053], ["Si", 0.4995, 0.3332, 0.053], ["Si", 0.6666, 0.6666, 0.0527], ["Si", 0.8336, 0.0001, 0.0534], ["Si", 0.6666, 0.167, 0.0526], ["Si", 0.833, 0.4998, 0.0535], ["Si", 0.9999, 0.8336, 0.0534], ["Si", 0.9998, 0.3331, 0.0535], ["C", 0.1667, 0.5, 0.0664], ["C", 0.3333, 0.8333, 0.0664], ["C", 0.1667, 1.0, 0.0664], ["C", 0.3333, 0.3333, 0.0664], ["C", 0.5, 0.6667, 0.0664], ["C", 0.5, 0.1667, 0.0664], ["C", 0.6667, 0.5, 0.0664], ["C", 0.8333, 0.8333, 0.0664], ["C", 0.6667, 1.0, 0.0664], ["C", 0.8333, 0.3333, 0.0664], ["C", 0.0, 0.6667, 0.0664], ["C", 0.0, 0.1667, 0.0664], ["Si", 0.1667, 0.5, 0.1064], ["Si", 0.3333, 0.8333, 0.1064], ["Si", 0.1667, 1.0, 0.1064], ["Si", 0.3333, 0.3333, 0.1064], ["Si", 0.5, 0.6667, 0.1064], ["Si", 0.5, 0.1667, 0.1064], ["Si", 0.6667, 0.5, 0.1064], ["Si", 0.8333, 0.8333, 0.1064], ["Si", 0.6667, 1.0, 0.1064], ["Si", 0.8333, 0.3333, 0.1064], ["Si", 0.0, 0.6667, 0.1064], ["Si", 0.0, 0.1667, 0.1064], ["C", 0.1667, 0.6667, 0.1197], ["C", 0.3333, 0.0, 0.1197], ["C", 0.1667, 0.1667, 0.1197], ["C", 0.3333, 0.5, 0.1197], ["C", 0.5, 0.8333, 0.1197], ["C", 0.5, 0.3333, 0.1197], ["C", 0.6667, 0.6667, 0.1197], ["C", 0.8333, 0.0, 0.1197], ["C", 0.6667, 0.1667, 0.1197], ["C", 0.8333, 0.5, 0.1197], ["C", 0.0, 0.8333, 0.1197], ["C", 0.0, 0.3333, 0.1197], ["Si", 0.1667, 0.6667, 0.1596], ["Si", 0.3333, 0.0, 0.1596], ["Si", 0.1667, 0.1667, 0.1596], ["Si", 0.3333, 0.5, 0.1596], ["Si", 0.5, 0.8333, 0.1596], ["Si", 0.5, 0.3333, 0.1596], ["Si", 0.6667, 0.6667, 0.1596], ["Si", 0.8333, 0.0, 0.1596], ["Si", 0.6667, 0.1667, 0.1596], ["Si", 0.8333, 0.5, 0.1596], ["Si", 0.0, 0.8333, 0.1596], ["Si", 0.0, 0.3333, 0.1596], ["C", 1.0, 0.5, 0.1727], ["C", 0.1667, 0.8333, 0.1727], ["C", 0.0, 0.0, 0.1727], ["C", 0.1667, 0.3333, 0.1727], ["C", 0.3333, 0.6667, 0.1727], ["C", 0.3333, 0.1667, 0.1727], ["C", 0.5, 0.5, 0.1727], ["C", 0.6667, 0.8333, 0.1727], ["C", 0.5, 1.0, 0.1727], ["C", 0.6667, 0.3333, 0.1727], ["C", 0.8333, 0.6667, 0.1727], ["C", 0.8333, 0.1667, 0.1727], ["Si", 1.0, 0.5, 0.2127], ["Si", 0.1667, 0.8333, 0.2127], ["Si", 0.0, 0.0, 0.2127], ["Si", 0.1667, 0.3333, 0.2127], ["Si", 0.3333, 0.6667, 0.2127], ["Si", 0.3333, 0.1667, 0.2127], ["Si", 0.5, 0.5, 0.2127], ["Si", 0.6667, 0.8333, 0.2127], ["Si", 0.5, 1.0, 0.2127], ["Si", 0.6667, 0.3333, 0.2127], ["Si", 0.8333, 0.6667, 0.2127], ["Si", 0.8333, 0.1667, 0.2127], ["C", 0.1667, 0.6667, 0.2261], ["C", 0.3333, 0.0, 0.2261], ["C", 0.1667, 0.1667, 0.2261], ["C", 0.3333, 0.5, 0.2261], ["C", 0.5, 0.8333, 0.2261], ["C", 0.5, 0.3333, 0.2261], ["C", 0.6667, 0.6667, 0.2261], ["C", 0.8333, 0.0, 0.2261], ["C", 0.6667, 0.1667, 0.2261], ["C", 0.8333, 0.5, 0.2261], ["C", 0.0, 0.8333, 0.2261], ["C", 0.0, 0.3333, 0.2261], ["H", 0.1667, 0.6667, 0.2487], ["H", 0.3333, 0.0, 0.2487], ["H", 0.1667, 0.1667, 0.2487], ["H", 0.3333, 0.5, 0.2487], ["H", 0.5, 0.8333, 0.2487], ["H", 0.5, 0.3333, 0.2487], ["H", 0.6667, 0.6667, 0.2487], ["H", 0.8333, 0.0, 0.2487], ["H", 0.6667, 0.1667, 0.2487], ["H", 0.8333, 0.5, 0.2487], ["H", 0.0, 0.8333, 0.2487], ["H", 0.0, 0.3333, 0.2487], ["Nb", 0.8694, 0.4105, 0.8733], ["O", 0.8451, 0.6427, 0.6159], ["O", 0.7646, 0.386, 0.7126], ["O", 0.1874, 0.8239, 0.6153], ["O", 0.6762, 0.9986, 0.9156], ["Nb", 0.3537, 0.9995, 0.7048], ["Nb", 0.4265, 0.7322, 0.7353], ["N", 0.9736, 0.476, 0.9645], ["O", 0.3529, 0.6949, 0.8665], ["O", 0.8664, 0.7439, 0.8592], ["O", 0.3581, 0.3803, 0.9159], ["O", 0.9158, 0.3619, 0.7656], ["Ti", 0.5331, 0.8697, 0.8931], ["O", 0.056, 0.5607, 0.8702], ["O", 0.7046, 0.0787, 0.6691], ["O", 0.5599, 0.7913, 0.8184], ["Ti", 0.7462, 0.9762, 0.6946], ["O", 0.3652, 0.6621, 0.7729], ["O", 0.2678, 0.1201, 0.8427], ["O", 0.3252, 0.8299, 0.7276], ["O", 0.5456, 0.5327, 0.8696], ["O", 0.7658, 0.8374, 0.668], ["O", 0.6412, 0.3011, 0.6127], ["O", 0.33, 0.6575, 0.9665], ["O", 0.6701, 0.5238, 0.9204], ["Nb", 0.593, 0.6628, 0.6456], ["O", 0.4528, 0.4381, 0.7731], ["O", 0.8622, 0.3605, 0.9142], ["O", 0.1603, 0.3498, 0.9656], ["O", 0.1665, 0.9574, 0.7023], ["O", 0.5816, 0.8791, 0.7122], ["Nb", 0.3555, 0.5432, 0.9383], ["Ti", 0.5726, 0.9736, 0.8231], ["Nb", 0.9426, 0.5732, 0.6429], ["O", 0.9494, 0.7117, 0.6712], ["Nb", 0.72, 0.6581, 0.8886], ["O", 0.8105, 0.3957, 0.6563], ["Ti", 0.0216, 0.3347, 0.9387], ["O", 0.9671, 0.668, 0.9171], ["O", 0.167, 0.9681, 0.9171], ["Nb", 0.798, 0.3209, 0.7985], ["N", 0.5013, 0.9888, 0.6169], ["Nb", 0.4671, 0.2655, 0.7626], ["O", 0.3439, 0.5717, 0.7127], ["O", 0.3481, 0.172, 0.9636], ["Nb", 0.0159, 0.8436, 0.9376], ["O", 0.8591, 0.6651, 0.9659], ["O", 0.8408, 0.151, 0.7177], ["Nb", 0.9672, 0.8904, 0.6842], ["Nb", 0.6892, 0.1775, 0.6364], ["Nb", 0.5191, 0.6237, 0.7846], ["N", 0.4832, 0.9995, 0.9633], ["Nb", 0.8795, 0.6988, 0.8209], ["O", 0.8408, 0.8404, 0.9181], ["Nb", 0.1665, 0.1901, 0.634], ["O", 0.4395, 0.1075, 0.7385], ["N", 0.6342, 0.3124, 0.7843], ["O", 0.8507, 0.1613, 0.9656], ["O", 0.6515, 0.7938, 0.8741], ["Nb", 0.8437, 0.4927, 0.9413], ["O", 0.511, 0.373, 0.7254], ["Nb", 0.3494, 0.8218, 0.6355], ["O", 0.9985, 0.5036, 0.6112], ["Nb", 0.4776, 0.6424, 0.8489], ["O", 0.3139, 0.1766, 0.6147], ["Ti", 0.5996, 0.3761, 0.694], ["O", 0.1605, 0.8502, 0.9653], ["O", 0.6851, 0.8614, 0.9661], ["N", 0.4725, 0.4905, 0.964], ["O", 0.1996, 0.8401, 0.8497], ["O", 0.8895, 0.5338, 0.8137], ["O", 0.4853, 0.6935, 0.9161], ["O", 0.5709, 0.9844, 0.8611], ["N", 0.8204, 0.1718, 0.6144], ["O", 0.6627, 0.8081, 0.6146], ["O", 0.9815, 0.9773, 0.9647], ["N", 0.4313, 0.6748, 0.6591], ["O", 0.8248, 0.297, 0.842], ["O", 0.02, 0.0311, 0.6129], ["O", 0.5076, 0.5185, 0.6149], ["O", 0.9734, 0.1628, 0.9209], ["O", 0.3039, 0.1357, 0.7844], ["O", 0.4145, 0.9751, 0.8116], ["Nb", 0.3766, 0.0197, 0.9356], ["O", 0.3294, 0.6709, 0.6107], ["O", 0.6699, 0.3647, 0.9651], ["Nb", 0.9009, 0.3394, 0.7248], ["O", 0.889, 0.9273, 0.7144], ["O", 0.4823, 0.1858, 0.6836], ["O", 0.1654, 0.4781, 0.9193], ["O", 0.6029, 0.7268, 0.7522], ["Nb", 0.4834, 0.3444, 0.9357], ["Nb", 0.2479, 0.0028, 0.8165], ["O", 0.3898, 0.5155, 0.8211], ["O", 0.1422, 0.6117, 0.658], ["O", 0.3671, 0.9001, 0.6719], ["Nb", 0.8161, 0.9959, 0.9382], ["O", 0.7577, 0.4901, 0.873], ["O", 0.7079, 0.6641, 0.8047], ["O", 0.6058, 0.523, 0.6702], ["O", 0.3551, 0.8653, 0.9055], ["N", 0.4984, 0.193, 0.9173], ["O", 0.1539, 0.3257, 0.611], ["Nb", 0.2436, 0.5266, 0.676], ["O", 0.7196, 0.1152, 0.8024], ["Ti", 0.2121, 0.745, 0.8769], ["O", 0.063, 0.0699, 0.6656], ["O", 0.0394, 0.8614, 0.8065], ["O", 0.2247, 0.3559, 0.6629], ["O", 0.0677, 0.4434, 0.7045]]}, "definitions": "The barrier for holes is the channel's valence edge less the insulator's, and that for electrons is the insulator's conduction edge less the channel's. By our own rule, the glass's valence edge passes over one filled level for every 20 anions, which in oxides usually puts it 0.2 to 0.7 eV under the highest, and with nitrogen can put it further. Its conduction edge passes over up to as many empty levels that are spread over fewer than ten atoms.", "run_times": ["r²SCAN and HSE06 on the channel's crystal (8 atoms): 8 s on 16 vCPUs (Intel Xeon).", "melt, quench and vibrations of the glass with PET-MAD, 6 runs (102 atoms): 1,437 to 2,042 s each on 4 vCPUs (AMD EPYC, Intel Xeon).", "r²SCAN relaxation of the glass in the DFT code, 6 runs (102 atoms): 473 to 756 s each on 16 vCPUs (AMD EPYC, Intel Xeon).", "levels of the glass in the DFT code, once with HSE06 and twice with dielectric-dependent PBE0, 6 runs (102 atoms): 294 to 626 s each on 16 vCPUs (AMD EPYC, Intel Xeon).", "melt and quench of the insulator on the channel with PET-MAD, 10 runs (278 atoms): 793 to 4,846 s each on 16 vCPUs (AMD EPYC, Intel Xeon).", "r²SCAN relaxation of the stack in the DFT code, 10 runs (374 atoms): 281 to 1,513 s each on 16 vCPUs (AMD EPYC, Intel Xeon)."]}